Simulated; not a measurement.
{"material": "amorphous Si₀.₈Ti₀.₂O₂ on 4H-SiC", "family": "amorphous insulators on GaN and silicon carbide", "design": {"channel": "4H-SiC", "host": "Si", "guest": "Ti", "share": 0.2, "nitrogen": 0}, "what": "one periodic stack of amorphous Si₀.₈Ti₀.₂O₂ and 4H-SiC(0001), with two interfaces", "formula": "Ti7C120H24O82Si148", "method": "Quenched from the melt with the learned potential PET-MAD, and partly relaxed in r²SCAN with the channel's inner planes held. The barriers use this stack's line-up, HSE06 edges for the channel, and dielectric-dependent PBE0 edges for the vibrating glass. The channel is two mirrored halves, whose backs are capped with hydrogen and face each other across a gap.", "check_against_measurements": {"summary": "Barriers for holes were compared with 18 photoemission values from three groups, mostly of simple oxides on GaN. A change of insulator within one group's values was 0.63 eV off, against 1.03 eV for predicting no change, but among the metal oxides alone it was hardly better than predicting no change. Barriers for electrons failed the same check (1.6 eV off, no better than no change), and oxynitrides, the interface's own dipole and the other properties are unchecked.", "properties": {"barrier for holes": {"bar": "missed, with an error in a change of 0.63 eV, where 0.5 was allowed and predicting no change gives 1.03", "least_change_taken_as_resolved": "0.65 eV"}}, "failed": {"barrier for electrons": "an error in a change of 1.63 eV, against a bar of 0.50 and 1.60 for predicting no change"}}, "known_limit": "Against 12 measured cases on GaN and SiC, ten of this method's conduction edges were within about 0.8 eV, as often high as low. MgO's was about 3 eV too low, and that of an oxide of Al and Ti 1.5 eV too high. So a change in the barrier for electrons between insulators was no better than predicting none.", "caveats": ["By our own rule, a cell is partly crystallised if its cations' strongest Bragg peak is over half a perfect crystal's. Glassy ones have 0.15 to 0.4 of it, and some lie between.", "The hybrid's gaps of these glasses can miss those of real films by about 2 eV either way. Silica's is 9.9 eV against a measured 8.9 (Afanas'ev and Stesmans, 2000), and MgO's barriers on GaN are 2.3 eV for holes and 0.1 for electrons, against a measured 1.2 and 2.8 (Supardan and colleagues, 2019)."], "against_photoemission": "This very pair wasn't compared. In the check's SiO₂ on 4H-SiC, the insulator's conduction edge over the channel's valence edge is 0.13 eV above one group's measured value, and the barrier for holes is 0.88 eV above one group's measured value. This design may miss by another amount.", "quench_ps": 13.8, "partly_crystallised": false, "strongest_bragg_peak_of_the_cations": 0.261, "barriers_ev": {"electrons": 1.08, "holes": 3.541}, "r2scan_gap_at_one_k_point_ev": 2.255, "largest_force_left_ev_angstrom": 0.06, "structure_from_learned_potential": {"lattice_angstrom": [[9.228, 5.328, 0.0], [-9.228, 5.328, 0.0], [0.0, 0.0, 46.58]], "sites_fractional": [["Si", 0.9929, 0.4981, 0.5878], ["Si", 0.162, 0.8301, 0.5905], ["Si", 0.992, 0.0017, 0.5901], ["Si", 0.1675, 0.3389, 0.5887], ["Si", 0.3318, 0.6676, 0.5871], ["Si", 0.3335, 0.1701, 0.5888], ["Si", 0.4961, 0.5021, 0.5877], ["Si", 0.6652, 0.8383, 0.5882], ["Si", 0.4985, 0.008, 0.5907], ["Si", 0.6651, 0.3335, 0.5853], ["Si", 0.8274, 0.6651, 0.587], ["Si", 0.8309, 0.1678, 0.5868], ["C", 0.1629, 0.6662, 0.5754], ["C", 0.3289, 0.9996, 0.5764], ["C", 0.1637, 0.1675, 0.577], ["C", 0.3315, 0.5013, 0.5732], ["C", 0.498, 0.8391, 0.5761], ["C", 0.4976, 0.3357, 0.5742], ["C", 0.6627, 0.6694, 0.5749], ["C", 0.8312, 0.0012, 0.5736], ["C", 0.6639, 0.1661, 0.5739], ["C", 0.8305, 0.5012, 0.573], ["C", 0.9976, 0.8356, 0.5766], ["C", 0.9994, 0.3345, 0.575], ["Si", 0.1659, 0.6668, 0.5346], ["Si", 0.3325, 0.9995, 0.5351], ["Si", 0.1659, 0.1666, 0.5351], ["Si", 0.3329, 0.4999, 0.5337], ["Si", 0.4999, 0.8351, 0.5348], ["Si", 0.4992, 0.3338, 0.534], ["Si", 0.6657, 0.6672, 0.5343], ["Si", 0.8332, 0.9999, 0.5339], ["Si", 0.6657, 0.1657, 0.5339], ["Si", 0.8331, 0.5003, 0.5334], ["Si", 0.0001, 0.8343, 0.535], ["Si", 0.0003, 0.3337, 0.5343], ["C", 0.1667, 0.5, 0.5209], ["C", 0.3333, 0.8333, 0.5209], ["C", 0.1667, 1.0, 0.5209], ["C", 0.3333, 0.3333, 0.5209], ["C", 0.5, 0.6667, 0.5209], ["C", 0.5, 0.1667, 0.5209], ["C", 0.6667, 0.5, 0.5209], ["C", 0.8333, 0.8333, 0.5209], ["C", 0.6667, 1.0, 0.5209], ["C", 0.8333, 0.3333, 0.5209], ["C", 0.0, 0.6667, 0.5209], ["C", 0.0, 0.1667, 0.5209], ["Si", 0.1667, 0.5, 0.4802], ["Si", 0.3333, 0.8333, 0.4802], ["Si", 0.1667, 1.0, 0.4802], ["Si", 0.3333, 0.3333, 0.4802], ["Si", 0.5, 0.6667, 0.4802], ["Si", 0.5, 0.1667, 0.4802], ["Si", 0.6667, 0.5, 0.4802], ["Si", 0.8333, 0.8333, 0.4802], ["Si", 0.6667, 1.0, 0.4802], ["Si", 0.8333, 0.3333, 0.4802], ["Si", 0.0, 0.6667, 0.4802], ["Si", 0.0, 0.1667, 0.4802], ["C", 0.1667, 0.6667, 0.4667], ["C", 0.3333, 0.0, 0.4667], ["C", 0.1667, 0.1667, 0.4667], ["C", 0.3333, 0.5, 0.4667], ["C", 0.5, 0.8333, 0.4667], ["C", 0.5, 0.3333, 0.4667], ["C", 0.6667, 0.6667, 0.4667], ["C", 0.8333, 0.0, 0.4667], ["C", 0.6667, 0.1667, 0.4667], ["C", 0.8333, 0.5, 0.4667], ["C", 0.0, 0.8333, 0.4667], ["C", 0.0, 0.3333, 0.4667], ["Si", 0.1667, 0.6667, 0.4262], ["Si", 0.3333, 0.0, 0.4262], ["Si", 0.1667, 0.1667, 0.4262], ["Si", 0.3333, 0.5, 0.4262], ["Si", 0.5, 0.8333, 0.4262], ["Si", 0.5, 0.3333, 0.4262], ["Si", 0.6667, 0.6667, 0.4262], ["Si", 0.8333, 0.0, 0.4262], ["Si", 0.6667, 0.1667, 0.4262], ["Si", 0.8333, 0.5, 0.4262], ["Si", 0.0, 0.8333, 0.4262], ["Si", 0.0, 0.3333, 0.4262], ["C", 1.0, 0.5, 0.4128], ["C", 0.1667, 0.8333, 0.4128], ["C", 0.0, 0.0, 0.4128], ["C", 0.1667, 0.3333, 0.4128], ["C", 0.3333, 0.6667, 0.4128], ["C", 0.3333, 0.1667, 0.4128], ["C", 0.5, 0.5, 0.4128], ["C", 0.6667, 0.8333, 0.4128], ["C", 0.5, 1.0, 0.4128], ["C", 0.6667, 0.3333, 0.4128], ["C", 0.8333, 0.6667, 0.4128], ["C", 0.8333, 0.1667, 0.4128], ["Si", 1.0, 0.5, 0.3721], ["Si", 0.1667, 0.8333, 0.3721], ["Si", 0.0, 0.0, 0.3721], ["Si", 0.1667, 0.3333, 0.3721], ["Si", 0.3333, 0.6667, 0.3721], ["Si", 0.3333, 0.1667, 0.3721], ["Si", 0.5, 0.5, 0.3721], ["Si", 0.6667, 0.8333, 0.3721], ["Si", 0.5, 1.0, 0.3721], ["Si", 0.6667, 0.3333, 0.3721], ["Si", 0.8333, 0.6667, 0.3721], ["Si", 0.8333, 0.1667, 0.3721], ["C", 0.1667, 0.6667, 0.3586], ["C", 0.3333, 0.0, 0.3586], ["C", 0.1667, 0.1667, 0.3586], ["C", 0.3333, 0.5, 0.3586], ["C", 0.5, 0.8333, 0.3586], ["C", 0.5, 0.3333, 0.3586], ["C", 0.6667, 0.6667, 0.3586], ["C", 0.8333, 0.0, 0.3586], ["C", 0.6667, 0.1667, 0.3586], ["C", 0.8333, 0.5, 0.3586], ["C", 0.0, 0.8333, 0.3586], ["C", 0.0, 0.3333, 0.3586], ["H", 0.1667, 0.6667, 0.3356], ["H", 0.3333, 0.0, 0.3356], ["H", 0.1667, 0.1667, 0.3356], ["H", 0.3333, 0.5, 0.3356], ["H", 0.5, 0.8333, 0.3356], ["H", 0.5, 0.3333, 0.3356], ["H", 0.6667, 0.6667, 0.3356], ["H", 0.8333, 0.0, 0.3356], ["H", 0.6667, 0.1667, 0.3356], ["H", 0.8333, 0.5, 0.3356], ["H", 0.0, 0.8333, 0.3356], ["H", 0.0, 0.3333, 0.3356], ["Si", 0.0007, 0.509, 0.9972], ["Si", 0.1673, 0.8379, 0.0012], ["Si", 0.9992, 0.0014, 0.0007], ["Si", 0.171, 0.3407, 0.9988], ["Si", 0.3338, 0.6693, 0.0014], ["Si", 0.3367, 0.1695, 1.0], ["Si", 0.4988, 0.5033, 0.0004], ["Si", 0.6698, 0.8372, 0.0002], ["Si", 0.5012, 0.0033, 0.0008], ["Si", 0.6675, 0.3349, 0.0006], ["Si", 0.8333, 0.6698, 0.0014], ["Si", 0.8343, 0.1645, 0.9985], ["C", 0.1667, 0.6697, 0.0134], ["C", 0.3343, 0.0028, 0.0141], ["C", 0.1686, 0.1706, 0.0119], ["C", 0.3336, 0.5024, 0.0149], ["C", 0.502, 0.8366, 0.0131], ["C", 0.5012, 0.3371, 0.0136], ["C", 0.666, 0.6689, 0.0134], ["C", 0.8344, 0.0023, 0.0146], ["C", 0.6702, 0.1686, 0.0135], ["C", 0.8336, 0.5018, 0.0131], ["C", 0.0003, 0.8363, 0.0145], ["C", 0.0002, 0.3376, 0.0105], ["Si", 0.1662, 0.6666, 0.0539], ["Si", 0.3334, 0.0005, 0.0543], ["Si", 0.1672, 0.1677, 0.0535], ["Si", 0.3331, 0.4999, 0.0545], ["Si", 0.5006, 0.8341, 0.054], ["Si", 0.5001, 0.3341, 0.0541], ["Si", 0.6664, 0.667, 0.0541], ["Si", 0.8333, 0.0004, 0.0544], ["Si", 0.6678, 0.1669, 0.054], ["Si", 0.8336, 0.5, 0.0538], ["Si", 1.0, 0.834, 0.0545], ["Si", 0.9999, 0.3344, 0.0528], ["C", 0.1667, 0.5, 0.0675], ["C", 0.3333, 0.8333, 0.0675], ["C", 0.1667, 1.0, 0.0675], ["C", 0.3333, 0.3333, 0.0675], ["C", 0.5, 0.6667, 0.0675], ["C", 0.5, 0.1667, 0.0675], ["C", 0.6667, 0.5, 0.0675], ["C", 0.8333, 0.8333, 0.0675], ["C", 0.6667, 1.0, 0.0675], ["C", 0.8333, 0.3333, 0.0675], ["C", 0.0, 0.6667, 0.0675], ["C", 0.0, 0.1667, 0.0675], ["Si", 0.1667, 0.5, 0.1081], ["Si", 0.3333, 0.8333, 0.1081], ["Si", 0.1667, 1.0, 0.1081], ["Si", 0.3333, 0.3333, 0.1081], ["Si", 0.5, 0.6667, 0.1081], ["Si", 0.5, 0.1667, 0.1081], ["Si", 0.6667, 0.5, 0.1081], ["Si", 0.8333, 0.8333, 0.1081], ["Si", 0.6667, 1.0, 0.1081], ["Si", 0.8333, 0.3333, 0.1081], ["Si", 0.0, 0.6667, 0.1081], ["Si", 0.0, 0.1667, 0.1081], ["C", 0.1667, 0.6667, 0.1216], ["C", 0.3333, 0.0, 0.1216], ["C", 0.1667, 0.1667, 0.1216], ["C", 0.3333, 0.5, 0.1216], ["C", 0.5, 0.8333, 0.1216], ["C", 0.5, 0.3333, 0.1216], ["C", 0.6667, 0.6667, 0.1216], ["C", 0.8333, 0.0, 0.1216], ["C", 0.6667, 0.1667, 0.1216], ["C", 0.8333, 0.5, 0.1216], ["C", 0.0, 0.8333, 0.1216], ["C", 0.0, 0.3333, 0.1216], ["Si", 0.1667, 0.6667, 0.1622], ["Si", 0.3333, 0.0, 0.1622], ["Si", 0.1667, 0.1667, 0.1622], ["Si", 0.3333, 0.5, 0.1622], ["Si", 0.5, 0.8333, 0.1622], ["Si", 0.5, 0.3333, 0.1622], ["Si", 0.6667, 0.6667, 0.1622], ["Si", 0.8333, 0.0, 0.1622], ["Si", 0.6667, 0.1667, 0.1622], ["Si", 0.8333, 0.5, 0.1622], ["Si", 0.0, 0.8333, 0.1622], ["Si", 0.0, 0.3333, 0.1622], ["C", 1.0, 0.5, 0.1756], ["C", 0.1667, 0.8333, 0.1756], ["C", 0.0, 0.0, 0.1756], ["C", 0.1667, 0.3333, 0.1756], ["C", 0.3333, 0.6667, 0.1756], ["C", 0.3333, 0.1667, 0.1756], ["C", 0.5, 0.5, 0.1756], ["C", 0.6667, 0.8333, 0.1756], ["C", 0.5, 1.0, 0.1756], ["C", 0.6667, 0.3333, 0.1756], ["C", 0.8333, 0.6667, 0.1756], ["C", 0.8333, 0.1667, 0.1756], ["Si", 1.0, 0.5, 0.2162], ["Si", 0.1667, 0.8333, 0.2162], ["Si", 0.0, 0.0, 0.2162], ["Si", 0.1667, 0.3333, 0.2162], ["Si", 0.3333, 0.6667, 0.2162], ["Si", 0.3333, 0.1667, 0.2162], ["Si", 0.5, 0.5, 0.2162], ["Si", 0.6667, 0.8333, 0.2162], ["Si", 0.5, 1.0, 0.2162], ["Si", 0.6667, 0.3333, 0.2162], ["Si", 0.8333, 0.6667, 0.2162], ["Si", 0.8333, 0.1667, 0.2162], ["C", 0.1667, 0.6667, 0.2298], ["C", 0.3333, 0.0, 0.2298], ["C", 0.1667, 0.1667, 0.2298], ["C", 0.3333, 0.5, 0.2298], ["C", 0.5, 0.8333, 0.2298], ["C", 0.5, 0.3333, 0.2298], ["C", 0.6667, 0.6667, 0.2298], ["C", 0.8333, 0.0, 0.2298], ["C", 0.6667, 0.1667, 0.2298], ["C", 0.8333, 0.5, 0.2298], ["C", 0.0, 0.8333, 0.2298], ["C", 0.0, 0.3333, 0.2298], ["H", 0.1667, 0.6667, 0.2527], ["H", 0.3333, 0.0, 0.2527], ["H", 0.1667, 0.1667, 0.2527], ["H", 0.3333, 0.5, 0.2527], ["H", 0.5, 0.8333, 0.2527], ["H", 0.5, 0.3333, 0.2527], ["H", 0.6667, 0.6667, 0.2527], ["H", 0.8333, 0.0, 0.2527], ["H", 0.6667, 0.1667, 0.2527], ["H", 0.8333, 0.5, 0.2527], ["H", 0.0, 0.8333, 0.2527], ["H", 0.0, 0.3333, 0.2527], ["Si", 0.3369, 0.512, 0.6359], ["O", 0.2096, 0.5421, 0.7164], ["O", 0.0202, 0.4823, 0.7619], ["O", 0.4268, 0.9524, 0.743], ["Si", 0.7916, 0.7608, 0.8405], ["O", 0.7845, 0.0241, 0.6701], ["O", 0.4972, 0.4187, 0.7112], ["Si", 0.7557, 0.4544, 0.8569], ["Si", 0.3086, 0.6404, 0.6898], ["O", 0.9424, 0.2791, 0.8457], ["O", 0.1527, 0.8385, 0.9661], ["O", 0.0847, 0.1012, 0.7974], ["O", 0.8272, 0.1538, 0.6217], ["O", 0.1426, 0.8965, 0.6772], ["O", 0.4093, 0.674, 0.8667], ["O", 0.1415, 0.5395, 0.8288], ["Ti", 0.503, 0.1968, 0.6459], ["O", 0.6842, 0.2953, 0.84], ["O", 0.9361, 0.5431, 0.8592], ["O", 0.8339, 0.1345, 0.9632], ["O", 0.2105, 0.7902, 0.8498], ["O", 0.6813, 0.8619, 0.6233], ["O", 0.501, 0.0404, 0.6257], ["O", 0.0432, 0.054, 0.6985], ["O", 0.0765, 0.6828, 0.726], ["O", 0.6629, 0.371, 0.886], ["Si", 0.9061, 0.6397, 0.7291], ["O", 0.0005, 0.5425, 0.9626], ["Si", 0.2251, 0.0921, 0.8728], ["O", 0.6765, 0.0019, 0.7223], ["O", 0.3631, 0.2824, 0.8011], ["O", 0.6496, 0.4079, 0.6651], ["O", 0.1986, 0.3703, 0.9638], ["Si", 0.0716, 0.9218, 0.7054], ["Si", 0.3401, 0.0351, 0.7508], ["O", 0.9282, 0.2166, 0.7099], ["Si", 0.0215, 0.1494, 0.724], ["O", 0.8627, 0.612, 0.7629], ["Si", 0.5054, 0.1681, 0.9529], ["O", 0.9014, 0.8473, 0.8665], ["O", 0.1528, 0.4657, 0.8812], ["Si", 0.498, 0.6923, 0.8381], ["O", 0.417, 0.1845, 0.6822], ["Si", 0.1477, 0.5977, 0.7419], ["O", 0.2188, 0.0613, 0.8385], ["O", 0.7901, 0.0807, 0.802], ["O", 0.3537, 0.5505, 0.9186], ["Si", 0.9516, 0.9245, 0.8977], ["O", 0.827, 0.3776, 0.7957], ["O", 0.6481, 0.3131, 0.9656], ["Si", 0.931, 0.5357, 0.7826], ["Si", 0.5196, 0.8777, 0.732], ["Si", 0.3983, 0.6836, 0.7798], ["O", 0.8458, 0.9646, 0.9168], ["Si", 0.2381, 0.1131, 0.8054], ["O", 0.2113, 0.348, 0.8336], ["Si", 0.5176, 0.2034, 0.8861], ["O", 0.6903, 0.8529, 0.965], ["O", 0.9638, 0.4862, 0.6222], ["O", 0.8479, 0.8293, 0.8087], ["O", 0.7912, 0.4873, 0.715], ["O", 0.1982, 0.9881, 0.7303], ["Si", 0.3455, 0.4178, 0.8105], ["O", 0.8112, 0.6443, 0.6217], ["Si", 0.3424, 0.5194, 0.9524], ["Si", 0.8164, 0.0104, 0.637], ["O", 0.2682, 0.6981, 0.7654], ["O", 0.8431, 0.678, 0.9664], ["Si", 0.2976, 0.6101, 0.8928], ["O", 0.4696, 0.0353, 0.8716], ["O", 0.337, 0.6524, 0.6218], ["O", 0.4456, 0.7546, 0.8116], ["O", 0.4766, 0.5049, 0.6229], ["O", 0.2882, 0.756, 0.9007], ["Ti", 0.3419, 0.2522, 0.714], ["O", 0.9743, 0.8071, 0.9162], ["O", 0.7368, 0.5868, 0.844], ["O", 0.3401, 0.5097, 0.7828], ["O", 0.0126, 0.66, 0.8072], ["O", 0.3422, 0.5337, 0.6702], ["O", 0.6625, 0.7957, 0.8467], ["O", 0.3844, 0.2323, 0.8783], ["O", 0.6659, 0.329, 0.6202], ["Ti", 0.8237, 0.5087, 0.6423], ["O", 0.9174, 0.7854, 0.716], ["Ti", 0.998, 0.7077, 0.946], ["O", 0.1899, 0.2667, 0.7308], ["Si", 0.1242, 0.7597, 0.659], ["O", 0.2334, 0.7073, 0.6699], ["O", 0.3596, 0.1878, 0.6239], ["Si", 0.3087, 0.8838, 0.8776], ["O", 0.4814, 0.5107, 0.9652], ["O", 0.5013, 0.0231, 0.9659], ["O", 0.2866, 0.0227, 0.784], ["O", 0.4429, 0.2035, 0.741], ["O", 0.6843, 0.2037, 0.6886], ["Si", 0.7658, 0.1149, 0.6967], ["Si", 0.1104, 0.4023, 0.8486], ["O", 0.1546, 0.8131, 0.6255], ["Ti", 0.8965, 0.0003, 0.7887], ["O", 0.5326, 0.7806, 0.7579], ["Si", 0.0753, 0.6417, 0.8377], ["O", 0.5108, 0.1614, 0.9193], ["O", 0.9293, 0.0405, 0.7502], ["O", 0.4807, 0.5385, 0.8286], ["O", 0.1919, 0.3665, 0.6238], ["O", 0.4486, 0.7758, 0.704], ["O", 0.2218, 0.9581, 0.8902], ["O", 0.337, 0.6571, 0.9665], ["O", 0.0863, 0.0869, 0.8883], ["Si", 0.8364, 0.9892, 0.951], ["O", 0.3614, 0.1697, 0.9651], ["Ti", 0.6246, 0.3426, 0.701], ["Ti", 0.7981, 0.238, 0.8203], ["O", 0.9622, 0.0057, 0.6253], ["O", 0.9615, 0.631, 0.6669], ["O", 0.981, 0.9981, 0.9657]]}, "structure_after_r2scan": {"lattice_angstrom": [[9.228, 5.328, 0.0], [-9.228, 5.328, 0.0], [0.0, 0.0, 46.58]], "sites_fractional": [["Si", 0.9928, 0.4953, 0.5876], ["Si", 0.1629, 0.827, 0.5905], ["Si", 0.9936, 0.9999, 0.5897], ["Si", 0.1675, 0.3364, 0.5883], ["Si", 0.3329, 0.6651, 0.5871], ["Si", 0.3333, 0.1681, 0.5886], ["Si", 0.4973, 0.4994, 0.587], ["Si", 0.6659, 0.8363, 0.5883], ["Si", 0.4989, 0.0058, 0.5903], ["Si", 0.6645, 0.3323, 0.5848], ["Si", 0.8275, 0.6628, 0.5875], ["Si", 0.831, 0.1656, 0.587], ["C", 0.1637, 0.6637, 0.5755], ["C", 0.3286, 0.9974, 0.5764], ["C", 0.1641, 0.1658, 0.5766], ["C", 0.3321, 0.4995, 0.573], ["C", 0.4985, 0.837, 0.5762], ["C", 0.4971, 0.3332, 0.5737], ["C", 0.6638, 0.668, 0.575], ["C", 0.8316, 0.9996, 0.5736], ["C", 0.6648, 0.1651, 0.574], ["C", 0.831, 0.5001, 0.573], ["C", 0.9982, 0.8332, 0.577], ["C", 0.9991, 0.3322, 0.575], ["Si", 0.166, 0.6661, 0.5346], ["Si", 0.3323, 0.9991, 0.5351], ["Si", 0.166, 0.1662, 0.535], ["Si", 0.3329, 0.4996, 0.5336], ["Si", 0.5, 0.8348, 0.5348], ["Si", 0.499, 0.3334, 0.5337], ["Si", 0.6661, 0.6671, 0.5343], ["Si", 0.8331, 0.9997, 0.5339], ["Si", 0.666, 0.1654, 0.5339], ["Si", 0.8331, 0.5002, 0.5334], ["Si", 0.0, 0.8337, 0.5352], ["Si", 0.0001, 0.3332, 0.5343], ["C", 0.1667, 0.5, 0.5209], ["C", 0.3333, 0.8333, 0.5209], ["C", 0.1667, 1.0, 0.5209], ["C", 0.3333, 0.3333, 0.5209], ["C", 0.5, 0.6667, 0.5209], ["C", 0.5, 0.1667, 0.5209], ["C", 0.6667, 0.5, 0.5209], ["C", 0.8333, 0.8333, 0.5209], ["C", 0.6667, 1.0, 0.5209], ["C", 0.8333, 0.3333, 0.5209], ["C", 0.0, 0.6667, 0.5209], ["C", 0.0, 0.1667, 0.5209], ["Si", 0.1667, 0.5, 0.4802], ["Si", 0.3333, 0.8333, 0.4802], ["Si", 0.1667, 1.0, 0.4802], ["Si", 0.3333, 0.3333, 0.4802], ["Si", 0.5, 0.6667, 0.4802], ["Si", 0.5, 0.1667, 0.4802], ["Si", 0.6667, 0.5, 0.4802], ["Si", 0.8333, 0.8333, 0.4802], ["Si", 0.6667, 1.0, 0.4802], ["Si", 0.8333, 0.3333, 0.4802], ["Si", 0.0, 0.6667, 0.4802], ["Si", 0.0, 0.1667, 0.4802], ["C", 0.1667, 0.6667, 0.4667], ["C", 0.3333, 0.0, 0.4667], ["C", 0.1667, 0.1667, 0.4667], ["C", 0.3333, 0.5, 0.4667], ["C", 0.5, 0.8333, 0.4667], ["C", 0.5, 0.3333, 0.4667], ["C", 0.6667, 0.6667, 0.4667], ["C", 0.8333, 0.0, 0.4667], ["C", 0.6667, 0.1667, 0.4667], ["C", 0.8333, 0.5, 0.4667], ["C", 0.0, 0.8333, 0.4667], ["C", 0.0, 0.3333, 0.4667], ["Si", 0.1667, 0.6667, 0.4262], ["Si", 0.3333, 0.0, 0.4262], ["Si", 0.1667, 0.1667, 0.4262], ["Si", 0.3333, 0.5, 0.4262], ["Si", 0.5, 0.8333, 0.4262], ["Si", 0.5, 0.3333, 0.4262], ["Si", 0.6667, 0.6667, 0.4262], ["Si", 0.8333, 0.0, 0.4262], ["Si", 0.6667, 0.1667, 0.4262], ["Si", 0.8333, 0.5, 0.4262], ["Si", 0.0, 0.8333, 0.4262], ["Si", 0.0, 0.3333, 0.4262], ["C", 1.0, 0.5, 0.4128], ["C", 0.1667, 0.8333, 0.4128], ["C", 0.0, 0.0, 0.4128], ["C", 0.1667, 0.3333, 0.4128], ["C", 0.3333, 0.6667, 0.4128], ["C", 0.3333, 0.1667, 0.4128], ["C", 0.5, 0.5, 0.4128], ["C", 0.6667, 0.8333, 0.4128], ["C", 0.5, 1.0, 0.4128], ["C", 0.6667, 0.3333, 0.4128], ["C", 0.8333, 0.6667, 0.4128], ["C", 0.8333, 0.1667, 0.4128], ["Si", 1.0, 0.5, 0.3721], ["Si", 0.1667, 0.8333, 0.3721], ["Si", 0.0, 0.0, 0.3721], ["Si", 0.1667, 0.3333, 0.3721], ["Si", 0.3333, 0.6667, 0.3721], ["Si", 0.3333, 0.1667, 0.3721], ["Si", 0.5, 0.5, 0.3721], ["Si", 0.6667, 0.8333, 0.3721], ["Si", 0.5, 1.0, 0.3721], ["Si", 0.6667, 0.3333, 0.3721], ["Si", 0.8333, 0.6667, 0.3721], ["Si", 0.8333, 0.1667, 0.3721], ["C", 0.1667, 0.6667, 0.3586], ["C", 0.3333, 0.0, 0.3586], ["C", 0.1667, 0.1667, 0.3586], ["C", 0.3333, 0.5, 0.3586], ["C", 0.5, 0.8333, 0.3586], ["C", 0.5, 0.3333, 0.3586], ["C", 0.6667, 0.6667, 0.3586], ["C", 0.8333, 0.0, 0.3586], ["C", 0.6667, 0.1667, 0.3586], ["C", 0.8333, 0.5, 0.3586], ["C", 0.0, 0.8333, 0.3586], ["C", 0.0, 0.3333, 0.3586], ["H", 0.1667, 0.6667, 0.3356], ["H", 0.3333, 0.0, 0.3356], ["H", 0.1667, 0.1667, 0.3356], ["H", 0.3333, 0.5, 0.3356], ["H", 0.5, 0.8333, 0.3356], ["H", 0.5, 0.3333, 0.3356], ["H", 0.6667, 0.6667, 0.3356], ["H", 0.8333, 0.0, 0.3356], ["H", 0.6667, 0.1667, 0.3356], ["H", 0.8333, 0.5, 0.3356], ["H", 0.0, 0.8333, 0.3356], ["H", 0.0, 0.3333, 0.3356], ["Si", 0.0012, 0.5054, 0.9977], ["Si", 0.1678, 0.8353, 0.0015], ["Si", 0.0004, 0.9995, 0.001], ["Si", 0.1717, 0.3377, 0.9991], ["Si", 0.3346, 0.6667, 0.0012], ["Si", 0.3372, 0.1674, 0.0001], ["Si", 0.5005, 0.5008, 0.0011], ["Si", 0.6708, 0.8352, 0.0001], ["Si", 0.5015, 0.001, 0.0009], ["Si", 0.6675, 0.3323, 0.0005], ["Si", 0.8342, 0.6676, 0.0016], ["Si", 0.835, 0.1621, 0.9984], ["C", 0.168, 0.6675, 0.0134], ["C", 0.3345, 0.0006, 0.0142], ["C", 0.1694, 0.1685, 0.0121], ["C", 0.3343, 0.5005, 0.015], ["C", 0.5025, 0.8344, 0.0128], ["C", 0.5018, 0.3348, 0.0139], ["C", 0.6673, 0.6675, 0.0135], ["C", 0.8351, 0.0004, 0.0146], ["C", 0.6711, 0.1667, 0.0134], ["C", 0.8337, 0.4993, 0.0132], ["C", 0.0011, 0.8346, 0.0146], ["C", 0.0009, 0.3349, 0.0106], ["Si", 0.1665, 0.6663, 0.0539], ["Si", 0.3333, 1.0, 0.0543], ["Si", 0.1674, 0.1673, 0.0536], ["Si", 0.3331, 0.4997, 0.0546], ["Si", 0.5006, 0.8337, 0.0539], ["Si", 0.5002, 0.3336, 0.0541], ["Si", 0.6667, 0.6669, 0.0541], ["Si", 0.8333, 0.0001, 0.0543], ["Si", 0.6681, 0.1666, 0.0539], ["Si", 0.8334, 0.4993, 0.0538], ["Si", 0.0, 0.8337, 0.0545], ["Si", 0.9999, 0.3338, 0.0529], ["C", 0.1667, 0.5, 0.0675], ["C", 0.3333, 0.8333, 0.0675], ["C", 0.1667, 1.0, 0.0675], ["C", 0.3333, 0.3333, 0.0675], ["C", 0.5, 0.6667, 0.0675], ["C", 0.5, 0.1667, 0.0675], ["C", 0.6667, 0.5, 0.0675], ["C", 0.8333, 0.8333, 0.0675], ["C", 0.6667, 1.0, 0.0675], ["C", 0.8333, 0.3333, 0.0675], ["C", 0.0, 0.6667, 0.0675], ["C", 0.0, 0.1667, 0.0675], ["Si", 0.1667, 0.5, 0.1081], ["Si", 0.3333, 0.8333, 0.1081], ["Si", 0.1667, 1.0, 0.1081], ["Si", 0.3333, 0.3333, 0.1081], ["Si", 0.5, 0.6667, 0.1081], ["Si", 0.5, 0.1667, 0.1081], ["Si", 0.6667, 0.5, 0.1081], ["Si", 0.8333, 0.8333, 0.1081], ["Si", 0.6667, 1.0, 0.1081], ["Si", 0.8333, 0.3333, 0.1081], ["Si", 0.0, 0.6667, 0.1081], ["Si", 0.0, 0.1667, 0.1081], ["C", 0.1667, 0.6667, 0.1216], ["C", 0.3333, 0.0, 0.1216], ["C", 0.1667, 0.1667, 0.1216], ["C", 0.3333, 0.5, 0.1216], ["C", 0.5, 0.8333, 0.1216], ["C", 0.5, 0.3333, 0.1216], ["C", 0.6667, 0.6667, 0.1216], ["C", 0.8333, 0.0, 0.1216], ["C", 0.6667, 0.1667, 0.1216], ["C", 0.8333, 0.5, 0.1216], ["C", 0.0, 0.8333, 0.1216], ["C", 0.0, 0.3333, 0.1216], ["Si", 0.1667, 0.6667, 0.1622], ["Si", 0.3333, 0.0, 0.1622], ["Si", 0.1667, 0.1667, 0.1622], ["Si", 0.3333, 0.5, 0.1622], ["Si", 0.5, 0.8333, 0.1622], ["Si", 0.5, 0.3333, 0.1622], ["Si", 0.6667, 0.6667, 0.1622], ["Si", 0.8333, 0.0, 0.1622], ["Si", 0.6667, 0.1667, 0.1622], ["Si", 0.8333, 0.5, 0.1622], ["Si", 0.0, 0.8333, 0.1622], ["Si", 0.0, 0.3333, 0.1622], ["C", 1.0, 0.5, 0.1756], ["C", 0.1667, 0.8333, 0.1756], ["C", 0.0, 0.0, 0.1756], ["C", 0.1667, 0.3333, 0.1756], ["C", 0.3333, 0.6667, 0.1756], ["C", 0.3333, 0.1667, 0.1756], ["C", 0.5, 0.5, 0.1756], ["C", 0.6667, 0.8333, 0.1756], ["C", 0.5, 1.0, 0.1756], ["C", 0.6667, 0.3333, 0.1756], ["C", 0.8333, 0.6667, 0.1756], ["C", 0.8333, 0.1667, 0.1756], ["Si", 1.0, 0.5, 0.2162], ["Si", 0.1667, 0.8333, 0.2162], ["Si", 0.0, 0.0, 0.2162], ["Si", 0.1667, 0.3333, 0.2162], ["Si", 0.3333, 0.6667, 0.2162], ["Si", 0.3333, 0.1667, 0.2162], ["Si", 0.5, 0.5, 0.2162], ["Si", 0.6667, 0.8333, 0.2162], ["Si", 0.5, 1.0, 0.2162], ["Si", 0.6667, 0.3333, 0.2162], ["Si", 0.8333, 0.6667, 0.2162], ["Si", 0.8333, 0.1667, 0.2162], ["C", 0.1667, 0.6667, 0.2298], ["C", 0.3333, 0.0, 0.2298], ["C", 0.1667, 0.1667, 0.2298], ["C", 0.3333, 0.5, 0.2298], ["C", 0.5, 0.8333, 0.2298], ["C", 0.5, 0.3333, 0.2298], ["C", 0.6667, 0.6667, 0.2298], ["C", 0.8333, 0.0, 0.2298], ["C", 0.6667, 0.1667, 0.2298], ["C", 0.8333, 0.5, 0.2298], ["C", 0.0, 0.8333, 0.2298], ["C", 0.0, 0.3333, 0.2298], ["H", 0.1667, 0.6667, 0.2527], ["H", 0.3333, 0.0, 0.2527], ["H", 0.1667, 0.1667, 0.2527], ["H", 0.3333, 0.5, 0.2527], ["H", 0.5, 0.8333, 0.2527], ["H", 0.5, 0.3333, 0.2527], ["H", 0.6667, 0.6667, 0.2527], ["H", 0.8333, 0.0, 0.2527], ["H", 0.6667, 0.1667, 0.2527], ["H", 0.8333, 0.5, 0.2527], ["H", 0.0, 0.8333, 0.2527], ["H", 0.0, 0.3333, 0.2527], ["Si", 0.3403, 0.5048, 0.635], ["O", 0.2114, 0.5142, 0.715], ["O", 0.0263, 0.4557, 0.7608], ["O", 0.452, 0.9334, 0.7457], ["Si", 0.8069, 0.7437, 0.8402], ["O", 0.801, 0.0206, 0.6705], ["O", 0.5079, 0.3999, 0.7125], ["Si", 0.7683, 0.4343, 0.8561], ["Si", 0.3097, 0.6205, 0.6891], ["O", 0.957, 0.2578, 0.8468], ["O", 0.1527, 0.8325, 0.9663], ["O", 0.1108, 0.0924, 0.7962], ["O", 0.8274, 0.1497, 0.6221], ["O", 0.1624, 0.8836, 0.6783], ["O", 0.4318, 0.6599, 0.8672], ["O", 0.1542, 0.5154, 0.8286], ["Ti", 0.5023, 0.1916, 0.6448], ["O", 0.6988, 0.2747, 0.8396], ["O", 0.9488, 0.5222, 0.8587], ["O", 0.8364, 0.1317, 0.9631], ["O", 0.224, 0.7677, 0.8499], ["O", 0.6841, 0.8602, 0.6235], ["O", 0.5026, 0.0375, 0.6255], ["O", 0.0705, 0.0429, 0.7001], ["O", 0.0876, 0.6624, 0.7263], ["O", 0.67, 0.3527, 0.8847], ["Si", 0.9186, 0.6236, 0.7297], ["O", 0.0007, 0.5349, 0.963], ["Si", 0.2303, 0.0694, 0.8719], ["O", 0.6918, 0.9598, 0.7225], ["O", 0.3861, 0.2613, 0.8038], ["O", 0.6642, 0.379, 0.6669], ["O", 0.201, 0.3648, 0.964], ["Si", 0.0927, 0.9062, 0.7068], ["Si", 0.3641, 0.0171, 0.7511], ["O", 0.9422, 0.1923, 0.7134], ["Si", 0.0406, 0.129, 0.7264], ["O", 0.8756, 0.5919, 0.7635], ["Si", 0.5049, 0.1639, 0.9531], ["O", 0.899, 0.8285, 0.8681], ["O", 0.1706, 0.4523, 0.8811], ["Si", 0.5094, 0.6716, 0.8373], ["O", 0.4261, 0.1692, 0.6824], ["Si", 0.1544, 0.571, 0.741], ["O", 0.2232, 0.03, 0.838], ["O", 0.8116, 0.0622, 0.8022], ["O", 0.3661, 0.5382, 0.9192], ["Si", 0.9558, 0.9146, 0.8982], ["O", 0.8463, 0.3586, 0.7969], ["O", 0.6474, 0.3092, 0.9655], ["Si", 0.9452, 0.5144, 0.7825], ["Si", 0.5304, 0.8477, 0.7325], ["Si", 0.4039, 0.6502, 0.7794], ["O", 0.8544, 0.9625, 0.9169], ["Si", 0.2574, 0.0927, 0.8055], ["O", 0.2244, 0.3233, 0.8348], ["Si", 0.5229, 0.1875, 0.8858], ["O", 0.6934, 0.8507, 0.9649], ["O", 0.962, 0.4796, 0.6221], ["O", 0.8816, 0.8162, 0.8096], ["O", 0.8013, 0.473, 0.7155], ["O", 0.2196, 0.9673, 0.7314], ["Si", 0.3593, 0.3925, 0.8119], ["O", 0.8103, 0.6383, 0.6223], ["Si", 0.3465, 0.5125, 0.9531], ["Si", 0.8215, 0.0076, 0.6368], ["O", 0.2765, 0.6673, 0.7645], ["O", 0.8456, 0.6744, 0.9665], ["Si", 0.3153, 0.5971, 0.8926], ["O", 0.4798, 0.0195, 0.8723], ["O", 0.3424, 0.6476, 0.6217], ["O", 0.4484, 0.7252, 0.8109], ["O", 0.4792, 0.4976, 0.6223], ["O", 0.3044, 0.7418, 0.9003], ["Ti", 0.3551, 0.2343, 0.715], ["O", 0.9805, 0.8005, 0.9169], ["O", 0.753, 0.5695, 0.8432], ["O", 0.3484, 0.4779, 0.7836], ["O", 0.0322, 0.6397, 0.8066], ["O", 0.3509, 0.521, 0.6693], ["O", 0.6767, 0.78, 0.842], ["O", 0.3891, 0.2123, 0.8762], ["O", 0.661, 0.3293, 0.6196], ["Ti", 0.8254, 0.5022, 0.6425], ["O", 0.9364, 0.7735, 0.7174], ["Ti", 0.9995, 0.6987, 0.9467], ["O", 0.2064, 0.2475, 0.7342], ["Si", 0.1297, 0.7464, 0.6586], ["O", 0.2296, 0.6814, 0.6691], ["O", 0.3569, 0.1841, 0.6238], ["Si", 0.3197, 0.8668, 0.8776], ["O", 0.4854, 0.5062, 0.966], ["O", 0.5011, 0.0195, 0.966], ["O", 0.3101, 0.0066, 0.7842], ["O", 0.4667, 0.1837, 0.74], ["O", 0.6965, 0.1807, 0.6971], ["Si", 0.7806, 0.0911, 0.7001], ["Si", 0.1254, 0.3814, 0.8492], ["O", 0.1587, 0.8054, 0.6256], ["Ti", 0.9205, 0.9832, 0.7897], ["O", 0.538, 0.742, 0.7572], ["Si", 0.09, 0.6197, 0.8374], ["O", 0.5096, 0.154, 0.9195], ["O", 0.9462, 0.011, 0.7511], ["O", 0.4928, 0.5165, 0.8295], ["O", 0.1924, 0.3622, 0.6234], ["O", 0.4447, 0.7568, 0.7043], ["O", 0.2278, 0.9367, 0.8897], ["O", 0.3386, 0.6505, 0.9662], ["O", 0.0942, 0.0707, 0.887], ["Si", 0.8402, 0.9869, 0.951], ["O", 0.3616, 0.1665, 0.9651], ["Ti", 0.6368, 0.3172, 0.7035], ["Ti", 0.8146, 0.2163, 0.8211], ["O", 0.9663, 0.0041, 0.6249], ["O", 0.9643, 0.6257, 0.6669], ["O", 0.9838, 0.996, 0.9659]]}, "definitions": "The barrier for holes is the channel's valence edge less the insulator's, and that for electrons is the insulator's conduction edge less the channel's. By our own rule, the glass's valence edge passes over one filled level for every 20 anions, which in oxides usually puts it 0.2 to 0.7 eV under the highest, and with nitrogen can put it further. Its conduction edge passes over up to as many empty levels that are spread over fewer than ten atoms.", "run_times": ["r²SCAN and HSE06 on the channel's crystal (8 atoms): 8 s on 16 vCPUs (Intel Xeon).", "melt, quench and vibrations of the glass with PET-MAD, 6 runs (120 atoms): 1,881 to 2,859 s each on 4 vCPUs (AMD EPYC).", "r²SCAN relaxation of the glass in the DFT code, 6 runs (120 atoms): 203 to 392 s each on 16 vCPUs (AMD EPYC).", "levels of the glass in the DFT code, once with HSE06 and twice with dielectric-dependent PBE0, 6 runs (120 atoms): 291 to 526 s each on 16 vCPUs (AMD EPYC, Intel Xeon).", "melt and quench of the insulator on the channel with PET-MAD, 10 runs (285 atoms): 1,170 to 2,251 s each on 16 vCPUs (AMD EPYC).", "r²SCAN relaxation of the stack in the DFT code, 10 runs (381 atoms): 179 to 262 s each on 16 vCPUs (AMD EPYC, Intel Xeon)."]}